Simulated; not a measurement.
{"formula": "C2H10N2O8P2Zn2", "space_group": "C2/c", "property": "electric field gradients and quadrupole couplings", "method": {"name": "r²SCAN+rVV10", "program": "dft", "known_error": "In our tests on 74 crystals, 83 quadrupole couplings of various elements lay typically 10% from the measured ones, and within 25% four times in five, though small ones can be far off."}, "notes": ["The gradients are for atoms at rest. Vzz is the tensor's principal value of largest size. A coupling is the size of eQVzz/h, for the isotope's tabulated quadrupole moment Q (Stone, IAEA, INDC(NDS)-0833, 2021). A site's number counts its element's sites in the structure's order.", "Our tests had no ²H, and no ¹⁴N in a molecule. Where water or a CH₃, NH₃ or NH₄ group turns, a measured coupling is an average, and can be far smaller.", "The remaining notes are on the crystal's structure and ground state.", "The gap in r²SCAN+rVV10 is typically 20 to 30% too narrow, by our tests."], "values": {"sites": {"N": {"Vzz_1e21_V_per_m2": 2.33, "asymmetry": 0.57, "Vzz_axis": "towards a neighbouring C", "isotope": "14N", "quadrupole_coupling_size_MHz": 1.15, "highest_NQR_line_MHz": 1.03}, "H1": {"Vzz_1e21_V_per_m2": 2.15, "asymmetry": 0.05, "isotope": "2H", "quadrupole_coupling_size_MHz": 0.149, "highest_NQR_line_MHz": 0.114}, "H2": {"Vzz_1e21_V_per_m2": 3.03, "asymmetry": 0.04, "isotope": "2H", "quadrupole_coupling_size_MHz": 0.21, "highest_NQR_line_MHz": 0.16}, "H3": {"Vzz_1e21_V_per_m2": 2.56, "asymmetry": 0.07, "isotope": "2H", "quadrupole_coupling_size_MHz": 0.177, "highest_NQR_line_MHz": 0.136}, "H4": {"Vzz_1e21_V_per_m2": 2.63, "asymmetry": 0.08, "isotope": "2H", "quadrupole_coupling_size_MHz": 0.182, "highest_NQR_line_MHz": 0.14}, "H5": {"Vzz_1e21_V_per_m2": 2.48, "asymmetry": 0.02, "isotope": "2H", "quadrupole_coupling_size_MHz": 0.171, "highest_NQR_line_MHz": 0.129}, "Zn": {"Vzz_1e21_V_per_m2": 2.62, "asymmetry": 0.68, "isotope": "67Zn", "quadrupole_coupling_size_MHz": 7.74, "highest_NQR_line_MHz": 2.16}, "C": {"Vzz_1e21_V_per_m2": 3.91, "asymmetry": 0.4}, "P": {"Vzz_1e21_V_per_m2": 0.82, "asymmetry": 0.57}, "O1": {"Vzz_1e21_V_per_m2": 8.79, "asymmetry": 0.44, "isotope": "17O", "quadrupole_coupling_size_MHz": 5.44, "highest_NQR_line_MHz": 1.58}, "O2": {"Vzz_1e21_V_per_m2": 8.59, "asymmetry": 0.58, "isotope": "17O", "quadrupole_coupling_size_MHz": 5.32, "highest_NQR_line_MHz": 1.51}, "O3": {"Vzz_1e21_V_per_m2": 8.91, "asymmetry": 0.37, "isotope": "17O", "quadrupole_coupling_size_MHz": 5.51, "highest_NQR_line_MHz": 1.61}, "O4": {"Vzz_1e21_V_per_m2": 10.2, "asymmetry": 0.17, "isotope": "17O", "quadrupole_coupling_size_MHz": 6.29, "highest_NQR_line_MHz": 1.88}}}, "structure": {"cell": {"a": 14.634, "b": 8.638, "c": 9.962, "beta": 131.78}, "sites": [["N", "8f", 0.1203, 0.208, 0.2845], ["H", "8f", 0.0735, 0.2213, 0.1474], ["H", "8f", 0.1171, 0.3127, 0.33], ["H", "8f", 0.0983, 0.0284, 0.7964], ["H", "8f", 0.1092, 0.0836, 0.455], ["H", "8f", 0.2108, 0.1843, 0.3479], ["Zn", "8f", 0.1421, 0.3965, -0.0011], ["C", "8f", 0.0689, 0.0786, 0.3154], ["P", "8f", 0.1223, 0.3219, 0.6837], ["O", "8f", 0.0121, 0.2637, 0.9369], ["O", "8f", 0.1449, 0.4476, 0.8121], ["O", "8f", 0.142, 0.3884, 0.5601], ["O", "8f", 0.207, 0.1826, 0.7824]], "relaxed_in": "r²SCAN+rVV10", "starting_structure": "a measured one from the Crystallography Open Database"}, "ground_state": {"method": "r²SCAN+rVV10", "program": "dft", "energy_above_hull_meV_per_atom": 47, "magnetic_order": "none"}, "notes_on_the_results": {"notes": ["By Löwdin's projections, N's p orbital along the axis of Vzz holds 1.27 electrons, and the two across it 1.42 each on average. These counts move charge from anions to cations, so they compare only between sites with like neighbours, and to about 0.03 electron. In our tests an imbalance of under 0.2 electron followed the gradient poorly."]}, "run_times": {"this_property": ["r²SCAN+rVV10 single point with electric field gradients (52 atoms, 96 k-points): 20 s on 16 vCPUs (AMD EPYC).", "r²SCAN+rVV10 single point (52 atoms, 96 k-points): 34 s on 16 vCPUs (AMD EPYC).", "Together these used 14 vCPU-minutes."]}}